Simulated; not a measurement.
{"formula": "KNaLa2Br8", "space_group": "P2/m", "property": "refractive index and optical absorption", "method": {"name": "r²SCAN+rVV10 by independent particles, moved to HSE06's gap, without excitons, local fields, phonons or spin–orbit coupling", "program": "dft", "known_error": "In our tests on 54 crystals with direct gaps over 1.2 eV, it missed the refractive index measured below the gap by 3% on average, while Abbe numbers were about a quarter too high, and absorption near the edge was often only half the measured."}, "notes": ["r²SCAN+rVV10 misplaces the f levels of La, so the transitions from or to them are unreliable.", "The onsets rest on HSE06's gap, which is too narrow in such halides, and leave out excitons, which lower a real edge and so take back part of that error. In our tests on five, that gap lay from 1.5 eV under the measured edge of absorption to 0.3 above it.", "Coordinates of k are in the reciprocal axes of the conventional cell.", "The remaining notes are on the crystal's structure and ground state.", "The gap of a halide in r²SCAN+rVV10 is typically 25 to 35% too narrow, by our tests."], "caution": "Some of these results are doubtful; see the notes after them.", "structure": {"cell": {"a": 6.8, "b": 9.1, "c": 7.041, "beta": 92.53}, "sites": [["K", "1a", 0, 0, 0], ["Na", "1b", 0, 0.5, 0], ["La", "2l", 0.5, 0.2549, 0.5], ["Br", "2m", 0.263, 0, 0.6316], ["Br", "2n", 0.2583, 0.5, 0.6493], ["Br", "4o", 0.2555, 0.2693, 0.1564]], "relaxed_in": "r²SCAN+rVV10", "starting_structure": "a calculated one from the Alexandria database"}, "values": {"refractive_index_at_long_wavelengths": 1.78, "electronic_permittivity": 3.16, "refractive_index_at_589_nm": 1.82, "refractive_index_at_589_nm_by_polarisation": {"at 35° from a": 1.77, "along b": 1.83, "at 38° from c": 1.86}, "birefringence_at_long_wavelengths": 0.082, "birefringence_at_589_nm": 0.094, "abbe_number": 27, "onset_of_direct_absorption_at_1_per_μm_eV": 4.83, "onset_above_band_gap_eV": 0.07, "onset_of_direct_absorption_at_10_per_μm_eV": 5.09, "direct_absorption_at_589_nm_per_μm": 0, "efficiency_of_an_ideal_solar_cell_0.5_μm_thick_by_direct_absorption_percent": 0.0}, "ground_state": {"method": "r²SCAN+rVV10", "program": "dft", "energy_above_hull_meV_per_atom": 100, "magnetic_order": "none"}, "notes_on_the_results": {"notes": ["Every transition is moved up by 0.70 eV, which makes the least direct gap 4.76 eV, as in HSE06. That is also its band gap.", "The transition across r²SCAN+rVV10's least direct gap, at a point near k = (0, 0.17, 0.17), is forbidden or nearly so: its Kane energy 2|p|²/m is under 0.01 eV. The first transition at that point whose mean Kane energy is 1 eV or more lies 0.95 eV higher.", "Some polarisation reaches 1 per μm at 4.79 eV, and at 4.90 eV all of them do, a spread of 0.11 eV. The first polarisation lies at 13° from c and the last nearly perpendicular to the bc plane, 85° apart.", "Up to 12 eV, the mean ε₂, smoothed by 0.1 eV, has peaks of 4.8 at 6.2 eV and 4.7 at 8.7 eV.", "Spin–orbit coupling, which is left out, narrows the least direct gap by 0.13 eV, and may move the onsets by as much."]}, "run_times": {"this_property": ["HSE06 single point with band energies (12 atoms, 12 k-points, bands at 10 k-points): 18 s on 16 vCPUs (Intel Xeon).", "r²SCAN+rVV10 single point with independent-particle optics (12 atoms, 36 k-points, 18-point k-mesh for the optics, 146 bands, k·p interpolation between the k-points): 57 s on 4 vCPUs (AMD EPYC).", "r²SCAN+rVV10 single point with independent-particle optics (12 atoms, 36 k-points, 1 k-point for the optics, 59 empty bands): 23 s on 4 vCPUs (AMD EPYC).", "Together these used 10 vCPU-minutes."]}}